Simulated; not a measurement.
{"formula": "C", "crystal": "diamond", "space_group": "Fd-3m", "property": "how much a point defect lowers the lattice thermal conductivity", "of": {"defect": "O on C's site", "site": "8a (0.125, 0.125, 0.125)", "charge": -1, "unpaired_electrons": 1, "guest's_distance_from_that_site_in_r²SCAN_Å": 0.4, "masses_amu": {"O": 16.0, "C": 12.0}, "1e20_per_cm3_as_percent_of_the_atoms": 0.056}, "series": ["Defects on C's site in diamond, at a charge of −1, as scatterers of heat", "O on C's site in diamond, at each charge, as a scatterer of heat", "O on C's site in different crystals, at a charge of −1, as a scatterer of heat"], "method": {"programs": "VASP 6.6.1 for the forces, phono3py 4.13 for three-phonon scattering and the Boltzmann equation, FourPhonon 1.3 for four-phonon scattering, and our own scripts for the sum over the three lowest branches, isotope scattering (by Tamura's formula), relaxations, force constants and T-matrix", "steps": ["The defect's spin and starting structure were taken from a separate search of ours in VASP, among several structures. By that search's energies in r²SCAN, set against HSE06's band edges, this is its stable charge for Fermi levels from 4.14 to 5.2 eV above the valence-band top, in a gap of 5.3 eV.", "It was relaxed in r²SCAN in supercells of 64 and 216 sites, and from r²SCAN's structure in HSE06 and in PBEsol in 64, each at that method's own lattice constants, in a uniform background charge, with its spin held. Its distances and stretching constants are given for the large supercell in r²SCAN, and for the small one in the other two. ", "In each of those, force constants were calculated for the guest and its first neighbours, and for any far-moved or spin-bearing atoms and their neighbours, by moves of ±0.02 Å, with symmetry used for equivalent atoms. In r²SCAN's small supercell that was done for the nearest 17 atoms, out to about the second neighbours, and every method takes the outer ones' part from there. HSE06 and PBEsol take the change from the small supercell to the large one from r²SCAN. Further out, to about 7 Å, the change in the force constants comes from the defect's strain and the pure crystal's third-order constants.", "Each phonon's rate of scattering is the T-matrix's, which holds to all orders for one defect in an endless crystal (after Mingo and others, 2010). It's averaged over the defect's orientations, multiplied by the concentration, and added to the phonon's other rates. A rate that is given for a frequency is a weighted mean over the phonons within about 12% of it, each scaled to it as the fourth power (or within about 20% and as the square, for the pure crystal's). So near a sharp resonance it can be far from the rate at that very frequency. Mass and bonds interfere, so their separate parts don't add up to the whole. A resonance here is a frequency at which one scattering channel's phase shift rises through an odd multiple of π/2, where that channel scatters as strongly as it can. It may be sharp or very broad, and is counted only if the shift goes on by at least 0.1π before it falls back. The shifts are found with the crystal's spectrum smoothed over about 0.2% of its highest frequency, so a resonance that needs a sharper feature of that spectrum, such as a flat band's edge, isn't counted. In 200 tests on coarser grids of frequencies and wavevectors, 96% gave the same result within 3%. In the others the lowest resonance moved by up to 60%, or was found on only one grid.", "The pure crystal was relaxed in each method, at 0 K and with no thermal expansion. HSE06's was relaxed in r²SCAN with the hybrid's change in the forces and stress added, as found in a supercell of 64 atoms.", "Its harmonic force constants come from moving each atom by ±0.02 Å, in r²SCAN in a supercell of 216 atoms. HSE06's and PBEsol's are those, plus the method's own difference from r²SCAN in 64 atoms. Each supercell has one k-point, away from Γ, and a cutoff of 420 eV.", "Its third- and fourth-order constants were fitted to the forces in small, randomly shaken supercells, in r²SCAN and in PBEsol. HSE06 has no fit of its own. It takes r²SCAN's, with the third order multiplied by 1.06, the ratio of the two methods' cubic forces in one shaken supercell.", "The conductivity is the lattice's alone, with three-phonon, four-phonon and natural isotope scattering, and is a mean over directions unless one is named. Relaxation times were summed over a mesh of 29,791 wavevectors, except in the three lowest branches, which our own script summed over 6,000 distinct ones that crowd towards Γ. There the three- and four-phonon rates are interpolated, with the three-phonon ones near Γ calculated on meshes two and four times as fine. For longer waves than were calculated, both are taken to fall as the square of the frequency. What the full solution of the Boltzmann equation adds to the relaxation times' result was taken from a mesh of 9,261 wavevectors, and the tunnelling between branches was added."], "known_error": "This method missed our pass mark against measurements at 300 K. For 11 impurities that give few free carriers, r²SCAN's added thermal resistivity is typically off by a factor of 1.6, either way, where the mark was 1.5. The worst three are off by 2.5 to 3, and the conductivity itself typically by 22%. Of 21 pairs of their samples that differ clearly, 15 are in the right order. A twelfth impurity gave no result. It's much worse for dopants that give free carriers. For five in Si, 3C-SiC and GaN, the measured added resistivity is typically four times r²SCAN's, and can be far more, probably because the carriers' own scattering is left out. So these values aren't those of a crystal with that many free carriers. The change in the force constants is cut off beyond the nearest atoms, in every method alike. Against r²SCAN's own forces for a frozen sound wave, on ten dopants, that put the bonds' part of the scattering off by about 10% in the middle of the acoustic band, and by a typical factor of 1.5 (2.7 at worst) at the lowest frequencies tested, either way. Against published calculations of 12 defects, r²SCAN's added resistivity is within 40% for nine. For three shallow dopants it's about two to four times smaller than theirs, which we haven't explained."}, "results": {"r²SCAN": {"mean_conductivity_at_300_K_without_free_carriers_W_per_m_K": {"pure": 2250, "1e17 per cm³": 2240, "1e18 per cm³": 2110, "1e19 per cm³": 1500, "1e20 per cm³": 631, "1e21 per cm³": 239}, "defects_per_cm3_that_lower_it_by": {"a tenth": 1.7e+18, "half": 2.4e+19}, "with_1e20_defects_per_cm3": {"fall_at_300_K_percent": 72, "added_thermal_resistivity_at_300_K_m_K_per_kW": 1.1, "conductivity_at_300_K_with_part_of_the_scattering_W_per_m_K": {"the change of mass alone": 1900, "the change of the bonds alone": 665}, "other_conductivities_W_per_m_K": {"at 200 K": {"pure": 4770, "with_defects": 1280}, "at 400 K": {"pure": 1540, "with_defects": 503}, "at 600 K": {"pure": 964, "with_defects": 419}, "with boundaries that limit free paths to 20 nm, at 300 K": {"pure": 77.9, "with_defects": 62.0}, "with boundaries that limit free paths to 100 nm, at 300 K": {"pure": 314, "with_defects": 162}, "with boundaries that limit free paths to 1000 nm, at 300 K": {"pure": 1220, "with_defects": 323}}, "below_which_half_of_the_heat_is_carried_by_relaxation_times_at_300_K": {"frequency_THz": {"pure": 14}, "free_path_nm": {"pure": 500}}, "mean_scattering_rates_of_phonons_at_300_K_per_ns": {"4 THz": {"by_the_defects": 0.44, "by_their_mass_alone": 0.0048, "by_their_bonds_alone": 0.42, "in_the_pure_crystal": 4.3}, "6 THz": {"by_the_defects": 2.9, "by_their_mass_alone": 0.026, "by_their_bonds_alone": 2.6, "in_the_pure_crystal": 8.7}, "8 THz": {"by_the_defects": 17, "by_their_mass_alone": 0.091, "by_their_bonds_alone": 12, "in_the_pure_crystal": 13}, "12 THz": {"by_the_defects": 190, "by_their_mass_alone": 0.64, "by_their_bonds_alone": 170, "in_the_pure_crystal": 19}, "16 THz": {"by_the_defects": 140, "by_their_mass_alone": 4.0, "by_their_bonds_alone": 140, "in_the_pure_crystal": 21}, "24 THz": {"by_the_defects": 110, "by_their_mass_alone": 10, "by_their_bonds_alone": 100, "in_the_pure_crystal": 40}}}, "lowest_resonance": {"frequency_THz": 9.7}, "the_guest's_neighbours": [{"to": "2 C", "distance_Å": 1.4, "stretching_constant_eV_per_Å2": 16.5}, {"to": "1 C", "distance_Å": 2.02, "stretching_constant_eV_per_Å2": 5.9}, {"to": "1 C", "distance_Å": 2.12, "stretching_constant_eV_per_Å2": 8.6}], "C's_neighbours_in_the_pure_crystal": [{"to": "4 C", "distance_Å": 1.54, "stretching_constant_eV_per_Å2": 13.8}], "principal_stiffnesses_against_moving_that_atom_alone_eV_per_Å2": {"O": [11.3, 27.8, 44.9], "C in the pure crystal": [46.2, 46.2, 46.2]}}, "HSE06": {"mean_conductivity_at_300_K_without_free_carriers_W_per_m_K": {"pure": 2510, "1e17 per cm³": 2500, "1e18 per cm³": 2350, "1e19 per cm³": 1660, "1e20 per cm³": 705, "1e21 per cm³": 265}, "defects_per_cm3_that_lower_it_by": {"a tenth": 1.7e+18, "half": 2.4e+19}, "with_1e20_defects_per_cm3": {"fall_at_300_K_percent": 72, "added_thermal_resistivity_at_300_K_m_K_per_kW": 1.0, "conductivity_at_300_K_with_part_of_the_scattering_W_per_m_K": {"the change of mass alone": 2130, "the change of the bonds alone": 740}, "other_conductivities_W_per_m_K": {"at 200 K": {"pure": 5440, "with_defects": 1420}, "at 400 K": {"pure": 1700, "with_defects": 555}, "at 600 K": {"pure": 1060, "with_defects": 462}, "with boundaries that limit free paths to 20 nm, at 300 K": {"pure": 79.3, "with_defects": 63.4}, "with boundaries that limit free paths to 100 nm, at 300 K": {"pure": 323, "with_defects": 167}, "with boundaries that limit free paths to 1000 nm, at 300 K": {"pure": 1300, "with_defects": 339}}, "below_which_half_of_the_heat_is_carried_by_relaxation_times_at_300_K": {"frequency_THz": {"pure": 14}, "free_path_nm": {"pure": 580}}, "mean_scattering_rates_of_phonons_at_300_K_per_ns": {"4 THz": {"by_the_defects": 0.43, "by_their_mass_alone": 0.0045, "by_their_bonds_alone": 0.41, "in_the_pure_crystal": 3.3}, "6 THz": {"by_the_defects": 2.9, "by_their_mass_alone": 0.025, "by_their_bonds_alone": 2.6, "in_the_pure_crystal": 6.9}, "8 THz": {"by_the_defects": 17, "by_their_mass_alone": 0.085, "by_their_bonds_alone": 12, "in_the_pure_crystal": 11}, "12 THz": {"by_the_defects": 180, "by_their_mass_alone": 0.6, "by_their_bonds_alone": 170, "in_the_pure_crystal": 17}, "16 THz": {"by_the_defects": 140, "by_their_mass_alone": 3.7, "by_their_bonds_alone": 150, "in_the_pure_crystal": 19}, "24 THz": {"by_the_defects": 110, "by_their_mass_alone": 10, "by_their_bonds_alone": 110, "in_the_pure_crystal": 38}}}, "lowest_resonance": {"frequency_THz": 9.8}, "the_guest's_neighbours": [{"to": "2 C", "distance_Å": 1.38}, {"to": "1 C", "distance_Å": 2.0}, {"to": "1 C", "distance_Å": 2.11}], "C's_neighbours_in_the_pure_crystal": [{"to": "4 C", "distance_Å": 1.53, "stretching_constant_eV_per_Å2": 15.6}], "principal_stiffnesses_against_moving_that_atom_alone_eV_per_Å2": {"O": [11.9, 30.0, 53.3], "C in the pure crystal": [48.9, 48.9, 48.9]}}, "PBEsol": {"mean_conductivity_at_300_K_without_free_carriers_W_per_m_K": {"pure": 2220, "1e17 per cm³": 2210, "1e18 per cm³": 2080, "1e19 per cm³": 1460, "1e20 per cm³": 599, "1e21 per cm³": 217}, "defects_per_cm3_that_lower_it_by": {"a tenth": 1.7e+18, "half": 2.3e+19}, "with_1e20_defects_per_cm3": {"fall_at_300_K_percent": 73, "added_thermal_resistivity_at_300_K_m_K_per_kW": 1.2, "conductivity_at_300_K_with_part_of_the_scattering_W_per_m_K": {"the change of mass alone": 1890, "the change of the bonds alone": 625}, "other_conductivities_W_per_m_K": {"at 200 K": {"pure": 4770, "with_defects": 1170}, "at 400 K": {"pure": 1510, "with_defects": 487}, "at 600 K": {"pure": 934, "with_defects": 410}, "with boundaries that limit free paths to 20 nm, at 300 K": {"pure": 79.5, "with_defects": 63.1}, "with boundaries that limit free paths to 100 nm, at 300 K": {"pure": 319, "with_defects": 162}, "with boundaries that limit free paths to 1000 nm, at 300 K": {"pure": 1210, "with_defects": 311}}, "below_which_half_of_the_heat_is_carried_by_relaxation_times_at_300_K": {"frequency_THz": {"pure": 14}, "free_path_nm": {"pure": 490}}, "mean_scattering_rates_of_phonons_at_300_K_per_ns": {"4 THz": {"by_the_defects": 0.61, "by_their_mass_alone": 0.0051, "by_their_bonds_alone": 0.57, "in_the_pure_crystal": 4.1}, "6 THz": {"by_the_defects": 4.6, "by_their_mass_alone": 0.028, "by_their_bonds_alone": 3.8, "in_the_pure_crystal": 8.2}, "8 THz": {"by_the_defects": 89, "by_their_mass_alone": 0.097, "by_their_bonds_alone": 23, "in_the_pure_crystal": 13}, "12 THz": {"by_the_defects": 230, "by_their_mass_alone": 0.71, "by_their_bonds_alone": 180, "in_the_pure_crystal": 19}, "16 THz": {"by_the_defects": 130, "by_their_mass_alone": 4.5, "by_their_bonds_alone": 140, "in_the_pure_crystal": 22}, "24 THz": {"by_the_defects": 110, "by_their_mass_alone": 9.6, "by_their_bonds_alone": 110, "in_the_pure_crystal": 42}}}, "lowest_resonance": {"frequency_THz": 8.6}, "the_guest's_neighbours": [{"to": "2 C", "distance_Å": 1.41}, {"to": "1 C", "distance_Å": 2.03}, {"to": "1 C", "distance_Å": 2.05}], "C's_neighbours_in_the_pure_crystal": [{"to": "4 C", "distance_Å": 1.54, "stretching_constant_eV_per_Å2": 14.2}], "principal_stiffnesses_against_moving_that_atom_alone_eV_per_Å2": {"O": [8.9, 22.6, 40.6], "C in the pure crystal": [45.1, 45.1, 45.1]}}}, "agreement": "At 300 K, 1e20 of these defects per cm³ lower the mean conductivity by 72% in r²SCAN, 72% in HSE06 and 73% in PBEsol. So the methods agree closely on the added resistivity, whose largest value is 1.20 times the smallest. Beside that of the C that it replaces, the guest's mean stiffness is 39% lower in r²SCAN, 35% lower in HSE06 and 47% lower in PBEsol. In every method the change of the bonds alone scatters more than that of mass. The lowest resonance is at 9.7 THz in r²SCAN, 9.8 THz in HSE06 and 8.6 THz in PBEsol.", "structure": {"host": {"cell_in_Å": {"r²SCAN": {"a": 3.561}, "HSE06": {"a": 3.543}, "PBEsol": {"a": 3.555}}, "sites_in_r²SCAN": [["C", "8a", 0.125, 0.125, 0.125]], "origin_choice": 2, "starting_structure": "a measured one from the Crystallography Open Database"}, "the_guest's_place_in_r²SCAN_as_fractions_of_the_cell": [0.236, 0.141, 0.141], "nearby_atoms_in_r²SCAN_in_Å_from_the_guest_with_x_along_a_and_y_in_the_plane_of_a_and_b": [["O", 0.0, 0.0, 0.0], ["C", 0.62, -0.93, 0.84], ["C", 0.62, 0.84, -0.93], ["C", -1.46, 0.99, 0.99], ["C", -1.46, -1.09, -1.09], ["C", 1.43, 1.75, -0.05], ["C", 1.43, -0.05, 1.75], ["C", 1.42, -0.06, -1.85], ["C", 1.42, -1.85, -0.06], ["C", -0.42, 1.74, 1.74], ["C", -0.39, 1.68, -1.79], ["C", -0.39, -1.79, 1.68], ["C", 2.31, 0.85, 0.85], ["C", -0.44, -1.84, -1.84], ["C", 2.3, -0.95, -0.95]]}, "notes": {"on all the methods": ["These values are for this defect alone, spread at random, with no clusters or precipitates. The higher concentrations may be far more than the crystal can dissolve.", "A charged defect comes with free carriers or with other defects that balance its charge, and their own scattering is left out, as is any heat that carriers conduct. For a shallow dopant, the free carriers can scatter more than the dopant does.", "Scattering by the defect's spin, or by its hopping between equivalent distortions, is left out.", "Spin–orbit coupling is left out.", "In r²SCAN, the added resistivity at 1e20 per cm³ changes by 0.86% without the finest mesh of wavevectors, by relaxation times, and by 0.32% if the second neighbours' own force constants come from the strain alone.", "The pure crystal's own force constants and scattering rates were calculated once beforehand, in 65 core-hours, which the runs below leave out.", "VASP prints its BRMIX warning once in a charged cell's first, rough run, since that starts from neutral atoms' density. That one is harmless."]}, "run_times": ["r²SCAN relaxation in VASP, 2 runs (64 to 216 atoms): 195 to 940 s each on 32 vCPUs (AMD EPYC, Intel Xeon).", "r²SCAN relaxation in VASP, 2 runs (64 atoms): 41 to 225 s each on 16 vCPUs (AMD EPYC, Intel Xeon).", "r²SCAN force constants in VASP (64 atoms): 2,007 s on 16 vCPUs (AMD EPYC).", "the change in the force constants, and the supercell's stability, 4 runs: 1 to 2 s each on 4 vCPUs (AMD EPYC, Intel Xeon).", "r²SCAN force constants in VASP, 6 runs (216 atoms): 859 to 1,268 s each on 32 vCPUs (AMD EPYC, Intel Xeon).", "the T-matrix, and the Boltzmann equation in phono3py, 3 runs: 285 to 299 s each on 16 vCPUs (Intel Xeon).", "the scattering's phase shifts, for any resonances, 3 runs: 92 to 122 s each on 16 vCPUs (AMD EPYC, Intel Xeon).", "HSE06 relaxation in VASP (64 atoms): 355 s on 16 vCPUs (AMD EPYC).", "HSE06 single point, with the orbitals' phases, in VASP (64 atoms): 146 s on 16 vCPUs (AMD EPYC).", "HSE06 force constants in VASP (64 atoms): 2,267 s on 16 vCPUs (AMD EPYC).", "PBEsol relaxation in VASP (64 atoms): 71 s on 16 vCPUs (AMD EPYC).", "PBEsol force constants in VASP (64 atoms): 728 s on 16 vCPUs (Intel Xeon)."]}